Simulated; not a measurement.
{"formula": "C7H8N2O4S", "space_group": "P-1", "property": "refractive index and optical absorption", "method": {"name": "r²SCAN+rVV10 by independent particles, moved to HSE06's gap, without excitons, local fields, phonons or spin–orbit coupling", "program": "dft", "known_error": "In our tests on three crystals of molecules or rare-gas atoms the refractive index was 6 to 9% too high, partly because their relaxed cells are denser than the measured ones."}, "notes": ["Local fields, which are strong in a molecule or a molecular ion, would lower the index most along its bonds, and can halve the birefringence, though they hardly changed a carbonate's.", "The onsets rest on HSE06's gap, which is too narrow in such crystals, and leave out excitons, which lower a real edge and so take back much of that error, or reverse it. In our two tests, that gap lay 0.3 and 0.4 eV above the measured edge of absorption.", "Coordinates of k are in the reciprocal axes of the conventional cell.", "The remaining notes are on the crystal's structure and ground state.", "In a crystal of molecules, the gap in r²SCAN+rVV10 was typically 35 to 45% narrower than by G₀W₀ in our tests."], "caution": "Some of these results are doubtful; see the notes after them.", "structure": {"cell": {"a": 6.658, "b": 8.046, "c": 8.564, "alpha": 99.74, "beta": 109.26, "gamma": 98.39}, "sites": [["C", "2i", -0.0032, 0.0406, 0.2186], ["C", "2i", 0.0681, 0.2162, 0.2347], ["C", "2i", 0.1049, 0.9681, 0.3495], ["C", "2i", 0.2427, 0.3136, 0.3798], ["C", "2i", 0.2789, 0.0611, 0.4939], ["C", "2i", 0.3471, 0.2361, 0.5072], ["C", "2i", 0.416, 0.6856, 0.8659], ["H", "2i", 0.058, 0.4236, 0.1224], ["H", "2i", 0.1353, 0.038, 0.893], ["H", "2i", 0.2914, 0.4512, 0.3922], ["H", "2i", 0.3568, -0.0004, 0.5935], ["H", "2i", 0.3448, 0.5532, 0.7926], ["H", "2i", 0.3946, 0.7782, 0.7858], ["H", "2i", 0.4122, 0.2991, 0.058], ["H", "2i", 0.4801, 0.3118, 0.6202], ["O", "2i", 0.1225, 0.2986, 0.7942], ["O", "2i", 0.1358, 0.7174, 0.4443], ["O", "2i", 0.2903, 0.6033, 0.1093], ["O", "2i", 0.3639, 0.9109, 0.0975], ["N", "2i", 0.0229, 0.6995, 0.8937], ["N", "2i", 0.0345, 0.7833, 0.3324], ["S", "2i", 0.2833, 0.7321, 0.0097]], "relaxed_in": "r²SCAN+rVV10", "starting_structure": "a measured one from the Crystallography Open Database"}, "values": {"refractive_index_at_long_wavelengths": 1.8, "electronic_permittivity": 3.23, "refractive_index_at_589_nm": 1.87, "refractive_index_at_589_nm_by_polarisation": {"at 30° from a": 1.55, "at 55° from b": 1.98, "at 38° from b": 2.03}, "birefringence_at_long_wavelengths": 0.41, "birefringence_at_589_nm": 0.474, "abbe_number": 13, "onset_of_direct_absorption_at_1_per_μm_eV": 3.19, "onset_above_band_gap_eV": 0.06, "onset_of_direct_absorption_at_10_per_μm_eV": 3.19, "direct_absorption_at_589_nm_per_μm": 0, "efficiency_of_an_ideal_solar_cell_0.5_μm_thick_by_direct_absorption_percent": 2.5}, "ground_state": {"method": "r²SCAN+rVV10", "program": "dft", "energy_above_hull_meV_per_atom": 376, "magnetic_order": "none"}, "notes_on_the_results": {"notes": ["Every transition is moved up by 0.85 eV, which makes the least direct gap 3.19 eV, as in HSE06. The band gap in HSE06 is 3.13 eV, and without phonons nothing is absorbed between the two.", "The transition across r²SCAN+rVV10's least direct gap, at a point near k = (0.33, 0.03, 0.13), is weak: its Kane energy 2|p|²/m is 0.24 eV, as a mean over polarisations. The first transition at that point whose mean Kane energy is 1 eV or more lies 1.22 eV higher. But absorption is strong just above that gap, so the transition across the least direct gap doesn't describe the edge.", "Some polarisation reaches 1 per μm at 3.19 eV, but from 3.78 to 4.11 eV none does, and only at 4.41 eV do they all. The first polarisation lies at 45° from c and the last at 21° from a, 89° apart. In between, the strongest absorption falls back to 0.00 per μm, at 3.91 eV.", "Up to 10 eV, the mean ε₂, smoothed by 0.1 eV, has 6 peaks, of which the lowest in energy and the most prominent are 1.5 at 3.4 eV, 3.0 at 4.4 eV, 4.5 at 5.5 eV and 3.4 at 6.3 eV.", "Sunlight (AM1.5G) offers 1.2 mA/cm² above the band gap of 3.13 eV, of which a film 500 nm thick on a mirror, with no reflection at its front, absorbs 1.0 by direct transitions. With only the radiative loss of a perfect absorber with that gap, a film's efficiency would be 2.5%.", "A weaker band lies below the main absorption, and the onset at 1 per μm may be either's.", "The remaining notes are on the crystal's structure and ground state.", "Its volume ends 8% smaller than in the measured structure from which it began. The calculation leaves out thermal and zero-point expansion."]}, "run_times": {"this_property": ["HSE06 single point with band energies (44 atoms, 36 k-points, bands at 8 k-points): 27 s on 32 vCPUs (Intel Xeon).", "r²SCAN+rVV10 single point with independent-particle optics (44 atoms, 48 k-points, 24-point k-mesh for the optics, 180 bands, k·p interpolation between the k-points): 46 s on 16 vCPUs (AMD EPYC).", "r²SCAN+rVV10 single point with independent-particle optics (44 atoms, 48 k-points, 1 k-point for the optics, 57 empty bands): 27 s on 16 vCPUs (Intel Xeon).", "Together these used 34 vCPU-minutes."]}}